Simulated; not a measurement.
{"formula": "K2SrZrSe4", "space_group": "P2/m", "property": "relaxed structure and formation energy", "method": {"name": "r²SCAN+rVV10", "program": "dft"}, "notes": ["A learned potential took the relaxation's first steps, and DFT finished it. No distortion of lower symmetry was looked for, except any that an order of spins or orbitals brings, so the crystal may be unstable against one.", "The hull is built from a list of measured and predicted phases of these elements, in the same method. Most of those were relaxed by a learned potential and then loosely by DFT, which in a few left the potential's cell as it was.", "In our tests the cohesive energies of 22 transition metals missed by 0.4 eV per atom on average, and a compound carries its elements' errors in proportion.", "A label such as K1 counts that element's sites, in the structure's order.", "Our list of phases has no other structure of this formula, so none was compared."], "caution": "Some of these results are doubtful; see the notes after them.", "structure": {"cell": {"a": 7.411, "b": 4.153, "c": 7.875, "beta": 107.21}, "sites": [["K", "1a", 0, 0, 0], ["K", "1e", 0.5, 0.5, 0], ["Sr", "1f", 0, 0.5, 0.5], ["Zr", "1g", 0.5, 0, 0.5], ["Se", "2m", 0.2726, 0, 0.7096], ["Se", "2n", 0.2919, 0.5, 0.2979]], "relaxed_in": "r²SCAN+rVV10", "before_relaxation": {"source": "a calculated one from the Alexandria database", "space_group": "P2/m", "cell": {"a": 7.492, "b": 4.197, "c": 8.007, "beta": 107.19}, "sites": [["K", "1a", 0, 0, 0], ["K", "1e", 0.5, 0.5, 0], ["Sr", "1f", 0, 0.5, 0.5], ["Zr", "1g", 0.5, 0, 0.5], ["Se", "2m", 0.2727, 0, 0.7071], ["Se", "2n", 0.293, 0.5, 0.3001]]}}, "values": {"formation_energy_eV_per_atom": -1.763, "energy_above_hull_meV_per_atom": 27, "cohesive_energy_eV_per_atom": 4.34, "band_gap_eV": 1.09, "gap_is_direct": true, "least_direct_gap_eV": 1.09, "density_g_per_cm3": 4.11, "volume_Å3_per_atom": 28.94, "magnetic_order": "none", "dimensions_of_bonding": 3, "is_polar": false, "nearest_neighbours_Å": {"Zr–Se": 2.69, "Sr–Se": 3.02, "K–Se": 3.17}, "neighbours": {"K1": "6 Se (4 at 3.39 and 2 at 3.47 Å) [KSe₆ octahedron, angles 76 to 104°]", "K2": "6 Se (2 at 3.17 and 4 at 3.18 Å) [KSe₆ octahedron, angles 75 to 105°]", "Sr": "6 Se (4 at 3.02 and 2 at 3.04 Å) [SrSe₆ octahedron, angles 80 to 100°]", "Zr": "6 Se (2 at 2.69 and 4 at 2.79 Å) [ZrSe₆ octahedron, angles 84 to 96°]", "Se1": "1 Zr at 2.69 Å, 2 Sr at 3.02 Å and 3 K (2 at 3.18 and 1 at 3.47 Å)", "Se2": "2 Zr at 2.79 Å, 1 Sr at 3.04 Å and 3 K (1 at 3.17 and 2 at 3.39 Å)"}, "lowest_mixture_of_other_formulas": [{"formula": "K2ZrSe3", "space_group": "C2/m", "share_of_atoms": 0.75, "formation_energy_eV_per_atom": -1.59, "structure_is_by_analogy": true}, {"formula": "SrSe", "space_group": "Fm-3m", "share_of_atoms": 0.25, "formation_energy_eV_per_atom": -2.388, "structure_is_from": "the Materials Project"}], "energy_above_that_mixture_meV_per_atom": 27}, "notes_on_the_results": {"notes": ["Through its 6 Se, Sr shares edges with 2 Sr and 4 Zr. Through its 6 Se, Zr shares edges with 4 Sr and 2 Zr. That count leaves out K.", "The formation energy is relative to bcc K, fcc Sr (ferromagnetic in r²SCAN+rVV10, unlike the real metal; the moments lower that metal by about 8 meV per Sr atom), ω-Zr (lower in r²SCAN+rVV10 than its usual form) and trigonal Se.", "No moments survive from a start with parallel spins.", "The band gap is direct, at Γ.", "At its size, the gap in r²SCAN+rVV10 is typically 20 to 40% too narrow, by our tests, and can be under half the real one."], "on_the_method": {"known_error": "On compounds with a large volume per atom in our tests, it missed measured formation enthalpies by 0.06 eV per atom and volumes by 1.7% on average. Its competing phases and elements may have used any of our builds. Put on one zero, their energies agreed within 0.13 meV per atom in nine of ten, but about one magnetic run in fifty ended in another state."}}, "run_times": {"relaxation_and_ground_state": ["The learned potential PET-MAD, first guess at the structure, which DFT may not use (8 atoms): 9 s on 4 vCPUs (Intel Xeon).", "r²SCAN+rVV10 single point, 2 runs (8 atoms): 14 s (36 k-points, spin-polarised) and 16 s (168 k-points) on 4 vCPUs (Intel Xeon).", "r²SCAN+rVV10 relaxation (8 atoms, 36 k-points, 5 steps): 14 s on 4 vCPUs (Intel Xeon).", "r²SCAN+rVV10 single point with band energies (8 atoms, 36 k-points, bands at 108 k-points): 5 s on 16 vCPUs (AMD EPYC).", "r²SCAN+rVV10 single point with band energies (8 atoms, 36 k-points, bands at 41 k-points): 12 s on 4 vCPUs (Intel Xeon).", "Together these used 5.7 vCPU-minutes."]}}